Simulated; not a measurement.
{"formula": "InGa2Ge", "space_group": "R-3m", "property": "optical response and colour of a metal", "method": {"name": "r²SCAN", "program": "dft", "known_error": "In our tests on 21 metals, its reflectance near 633 nm missed the measured one by 4 percentage points in the median, but by 19 to 28 in copper, TiN and AuAl₂, and in an earlier test by 38 in VN."}, "notes": ["The spectrum is that of independent particles, without local fields or spin–orbit coupling. The free electrons' damping isn't calculated, but taken as 0.1 eV. The transitions between bands are smeared by 0.1 eV, and their lifetimes, which would smooth peaks and dips, are left out.", "A reflectance is a flat surface's at normal incidence, and the colour is that of its mirror reflection in daylight. They and ε are means over polarisations. The film is free-standing and has that mean ε, and the sunlight is AM1.5G. The sphere is far smaller than the wavelength, and a value for a range is a mean over photon energy.", "The lowest plasmon is taken as the first energy at which ε₁ rises through zero with an ε₂ under 2, or under 5 if that zero is sharp. The strongest peak of energy loss can lie far higher. Over 8 eV ε₁ often grazes zero, so the plasmon can be many eV wide, and another zero could have counted. Its energy hasn't been tested against measurement."], "caution": "The crystal's structure or ground state is in some doubt; see the notes after the results.", "structure": {"cell": {"a": 3.898, "c": 19.579}, "sites": [["In", "3a", 0, 0, 0], ["Ga", "6c", 0, 0, 0.2348], ["Ge", "3b", 0, 0, 0.5]], "relaxed_in": "r²SCAN", "starting_structure": "a calculated one from the Alexandria database"}, "values": {"unscreened_plasma_energy_of_free_electrons_eV": 8.79, "least_unscreened_plasma_energy_over_polarisations_eV": 8.44, "polarisation_of_plasmon_and_onset": "none, as they are those of the mean ε", "lowest_plasmon_eV": 13.4, "interband_onset_eV": null, "reflectance_percent": {"450 nm": 86, "550 nm": 83, "633 nm": 79, "650 nm": 79}, "permittivity_at_633_nm": {"ε1": -30, "ε2": 32}, "interband_ε2": {"0.5 eV": 52, "0.75 eV": 36, "1 eV": 56, "1.25 eV": 67, "1.5 eV": 45, "2 eV": 31, "3 eV": 7.6, "5 eV": 2.5}, "plasmonic_quality_−ε1/ε2_at_633_nm": 0.94, "colour_CIELAB": {"L*": 93, "a*": -1, "b*": -3, "C*": 3}, "sunlight_absorbed_by_an_opaque_piece_percent": 17, "daylight_through_a_10_nm_film_percent": 10, "width_of_hyperbolic_range_eV": 0.0, "absorption_of_a_small_sphere_in_water_um2_per_um3": {"400 to 700 nm": 5.1, "700 to 1350 nm": 1.8}, "mean_interband_ε2_from_800_to_2500_nm": 51}, "ground_state": {"method": "r²SCAN", "program": "dft", "energy_above_hull_meV_per_atom": 125, "magnetic_order": "none"}, "notes_on_the_results": {"notes": ["The free electrons' plasma energy is 8.79 eV (9.0 across c and 8.4 along c). With the transitions between bands, the lowest plasmon lies at 13.40 eV, where the mean ε₁ rises through zero and ε₂, with the free electrons' part, is 0.20.", "Up to 8 eV, the mean ε₂ of the transitions between bands has a local peak of 68 at 1.2 eV. It is already over 1 at 0.3 eV, the lowest energy that is looked at, so no onset is given. A clear window, in which it stays under 1 just above the plasmon, is looked for only where the plasmon lies under 5 eV.", "At 633 nm, depending on the polarisation, it reflects 79% across c and 81% along c, a contrast of 2 points.", "The absorption of a small sphere of it in water has no strong, clear peak between 0.5 and 5 eV, but rises to 104 μm² per μm³ by 5 eV. The sphere's plasmon needs ε₁ near −3.5 and a small ε₂.", "The remaining notes are on the crystal's structure and ground state.", "The crystal's relaxation moved far from the starting structure."]}, "run_times": {"this_property": ["r²SCAN single point with independent-particle optics (4 atoms, 864 k-points, 54 bands, k·p interpolation between the k-points): 39 s on 4 vCPUs (AMD EPYC)."]}}